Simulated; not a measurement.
{"formula": "ScZrRuRh", "space_group": "F-43m", "property": "plasma frequency and Fermi velocity", "method": {"name": "r²SCAN", "program": "The DFT code and BoltzTraP2 26.3.1", "known_error": "In our tests on 28 metals, its plasma frequencies missed the measured ones by 13% in the median and were mostly too high, most of all in the magnets Fe and FeSn, at 1.7 and 2.6 times the measured."}, "notes": ["BoltzTraP2 interpolated the bands from 1661 irreducible k-points. The sums over the Fermi surface are at 300 K, without spin–orbit coupling. The plasma frequency is Drude's, unscreened. All electrons are taken to have one mean free path λ, which isn't calculated. Correlations that make electrons heavier are left out."], "values": {"plasma_frequency_eV": 3.74, "rms_fermi_velocity_1e5_m_per_s": 5.35, "resistivity_times_mean_free_path_1e-16_ohm_m2": 20.2}, "structure": {"cell": {"a": 6.472}, "sites": [["Sc", "4a", 0, 0, 0], ["Zr", "4b", 0.5, 0.5, 0.5], ["Ru", "4c", 0.25, 0.25, 0.25], ["Rh", "4d", 0.75, 0.75, 0.75]], "relaxed_in": "r²SCAN", "starting_structure": "a calculated one from the Alexandria database"}, "ground_state": {"method": "r²SCAN", "program": "dft", "energy_above_hull_meV_per_atom": 36, "magnetic_order": "none"}, "notes_on_the_results": {"notes": ["On their own k-mesh, these sums have 0.32 states per eV and atom at the Fermi level."]}, "run_times": {"this_property": ["r²SCAN single point with band energies, 8 runs (4 atoms, 9×9×9 k-mesh): from 10 s (bands at 256 k-points) to 28 s (bands at 320 k-points) on 4 vCPUs, summing to 1.9 min.", "r²SCAN single point with band energies (4 atoms, 9×9×9 k-mesh, bands at 1,661 k-points): 30 s on 16 vCPUs (Intel Xeon).", "BoltzTraP2, band interpolation and Boltzmann transport, 5 runs (4 atoms, 4 bands): from 9 s (47 irreducible k-points) to 43 s (1,661 irreducible k-points) on 4 vCPUs (AMD EPYC), summing to 87 s.", "Together these used 22 vCPU-minutes."]}}